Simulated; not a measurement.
{"formula": "MgGaAlO4", "space_group": "Imma", "property": "band gap under pressure", "method": {"name": "r²SCAN, from cells of slightly less and more volume with the shape and atoms relaxed, at 0 K", "program": "dft", "known_error": "In our tests of r²SCAN on nine mostly stiff crystals without moments, the gap's dE/d ln V was on average 1.0 eV from the measured one and its dE/dP 7 meV per GPa, though a soft crystal's error per GPa can be many times that."}, "notes": ["The remaining notes are on the crystal's structure and ground state.", "The gap in r²SCAN is typically 20 to 30% too narrow, by our tests."], "caution": "The crystal's structure or ground state is in some doubt; see the notes after the results.", "values": {"gap_slope_with_pressure_meV_per_GPa": 41.4, "gap_slope_with_log_volume_eV": -8.42, "least_direct_gap_slope_with_log_volume_eV": -8.37, "hydrostatic_bulk_modulus_GPa": 204}, "structure": {"cell": {"a": 5.724, "b": 5.784, "c": 8.156}, "sites": [["Mg", "4c", 0.25, 0.25, 0.25], ["Ga", "4e", 0, 0.25, 0.635], ["Al", "4a", 0, 0, 0], ["O", "8h", 0, 0.0073, 0.2308], ["O", "8i", 0.2289, 0.25, 0.9993]], "relaxed_in": "r²SCAN", "starting_structure": "a calculated one from the Alexandria database"}, "ground_state": {"method": "r²SCAN", "program": "dft", "energy_above_hull_meV_per_atom": 18, "band_gap_eV": 4.18, "magnetic_order": "none"}, "notes_on_the_results": {"notes": ["With 2% less and more volume (steps of 0.02 in ln V), and the shape and atoms relaxed, the pressure changes by +4.24 and −3.90 GPa, which is a bulk modulus of 204 GPa. Each 1% of volume changes a by 0.35%, b by 0.34% and c by 0.31%.", "The r²SCAN gap changes by +169 meV when squeezed and by −168 meV when stretched, so dE/d ln V is −8.42 eV and dE/dP is 41.4 meV per GPa.", "The least direct gap changes by +168 meV when squeezed and by −166 meV when stretched, so its dE/d ln V is −8.37 eV and its dE/dP is 41.1 meV per GPa.", "The remaining notes are on the crystal's structure and ground state.", "The crystal lies 18 meV per atom above another structure of this formula, one from OQMD in space group P4_122."]}, "run_times": {"this_property": ["r²SCAN relaxation in a fixed cell, 6 runs (14 atoms, 300 k-points): from 5 s (1 step) to 17 s (2 steps) on 16 vCPUs, summing to 62 s.", "r²SCAN single point with band energies, 3 runs (14 atoms, 4×4×4 k-mesh, bands at 57 k-points): 10 to 11 s each on 4 vCPUs (Intel Xeon), summing to 31 s.", "Together these used 19 vCPU-minutes."]}}